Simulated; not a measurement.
{"formula": "Pb2EuAl3O8", "space_group": "Pn-3m", "property": "effective masses", "method": {"name": "r²SCAN without spin–orbit coupling or phonons, as the bare bands' conductivity masses, averaged over each edge's carriers at 300 K", "program": "The DFT code and BoltzTraP2 26.3.1"}, "notes": ["The distance to the next band is the least at one k-point, among the states within 0.1 eV of the edge.", "A density-of-states mass is that of one band with both spins which would hold as many carriers.", "Spin–orbit coupling on its heavy atoms can change the masses markedly.", "The moments are held in their order, which a real crystal may have lost at 300 K. Another order, even of nearly the same energy, can halve or double a heavy mass.", "The remaining notes are on the crystal's structure and ground state.", "r²SCAN puts Eu's filled 4f levels too high, which narrows the gap of a compound of divalent Eu or closes it, and its volume can be 5% too small. It also binds trivalent Eu too weakly, by about 0.6 eV for each Eu atom beyond its usual error, in our test against measurement.", "Beside the open 4f shell of trivalent Ce, Eu or Yb, the gap in r²SCAN usually opens at the 4f levels, and was 4 to 8 times too narrow in our tests on five oxides.", "r²SCAN can choose the wrong magnetic order, or give one to a crystal that really has none."], "caution": "Some of these results are doubtful; see the notes after them.", "structure": {"origin_choice": 2, "cell": {"a": 9.494}, "sites": [["Pb", "8e", 0.384, 0.384, 0.384], ["Eu", "4b", 0, 0, 0], ["Al", "12f", 0.5, 0.25, 0.75], ["O", "8e", 0.1397, 0.1397, 0.1397], ["O", "24k", 0.0925, 0.0925, 0.7628]], "relaxed_in": "r²SCAN", "starting_structure": "a measured one from the Crystallography Open Database"}, "values": {"electron_mass_mₑ": 37, "electron_density_of_states_mass_mₑ": 11, "effective_density_of_conduction_states_at_300_K_per_cm3": 8.8e+20, "conduction_bottom_at": "R", "distance_to_the_next_conduction_band_of_its_spin_eV": 0.0, "distance_to_the_conduction_bottom_of_the_other_spin_eV": 2.53, "hole_mass_mₑ": 24, "hole_density_of_states_mass_mₑ": 11, "effective_density_of_valence_states_at_300_K_per_cm3": 8.6e+20, "valence_top_at": "Γ", "distance_to_the_next_valence_band_of_its_spin_eV": 0.0, "distance_to_the_valence_top_of_the_other_spin_eV": 0.3}, "ground_state": {"method": "r²SCAN", "program": "dft", "energy_above_hull_meV_per_atom": 16, "magnetic_order": "ferromagnetic", "kind_of_order_is_decided_in_this_method": false}, "notes_on_the_results": {"notes": ["The conduction band comes within 0.02 eV of its bottom at Γ too.", "The gap of these bands, 0.62 eV, is well under HSE06's, 2.74, so their edges may be other states than the real ones, or have other shapes.", "The remaining notes are on the crystal's structure and ground state.", "Its Eu has a moment of about 6 μB, which marks it as trivalent, or nearly so. The real trivalent ion has no moment in its ground state, since its orbital moment, which is left out here, cancels its spin. r²SCAN also puts its one empty majority-spin 4f level at or just above the Fermi level, which closes any real gap or makes it far too narrow.", "The magnetic order is undecided, since the lowest states are too close to rank with confidence.", "The gap depends on the order: in r²SCAN and on the same k-points, another state, with opposed spins and no net moment, has a gap that is 0.06 eV wider.", "The ground state's band edges weren't searched for again with spin–orbit coupling, so its gap with that may be too wide."], "on_the_method": {"known_error": "We have no test on magnets or on bands as narrow as its electrons' and holes', whose masses depend strongly on the functional, and whose real carriers often hop as small polarons."}}, "run_times": {"this_property": ["r²SCAN single point with band energies, 7 runs (56 atoms, 54 k-points, spin-polarised): from 35 s (bands at 8 k-points) to 3.5 min (bands at 160 k-points) on 16 vCPUs (AMD EPYC), summing to 16 min.", "BoltzTraP2, band interpolation and Boltzmann transport (56 atoms, 22 bands, 50 irreducible k-points): 6 s on 4 vCPUs (AMD EPYC).", "Together these used 4.1 vCPU-hours."]}}